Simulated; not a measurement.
{"formula": "VMn4Co10Si5", "space_group": "R-3m", "property": "electric field gradients and quadrupole couplings", "method": {"name": "r²SCAN", "program": "dft", "known_error": "In our tests on 74 crystals, none a known magnet or with a U, 83 quadrupole couplings lay typically 10% from the measured ones, but small ones can be far off, and in four salts with nearly degenerate d orbitals Fe's Mössbauer splittings were mostly 1.6 to 3 times too large."}, "notes": ["The gradients are for atoms at rest. Vzz is the tensor's principal value of largest size. A coupling is the size of eQVzz/h, for the isotope's tabulated quadrupole moment Q (Stone, IAEA, INDC(NDS)-0833, 2021). A site's number counts its element's sites in the structure's order.", "The gradients are those of the magnetic state, whose order, uneven filling of the orbitals or slight distortion can give a site a gradient or an asymmetry that the structure's symmetry forbids. Where it makes a site's atoms differ, the largest is given. An NQR line leaves out the hyperfine field of that order, which would split it.", "The remaining notes are on the crystal's structure and ground state.", "r²SCAN can give a metal moments that are too large, or that the real one lacks, and can choose the wrong order."], "caution": "Some of these results are doubtful; see the notes after them.", "structure": {"cell": {"a": 3.961, "c": 48.437}, "sites": [["V", "3a", 0, 0, 0], ["Mn", "6c", 0, 0, 0.1999], ["Mn", "6c", 0, 0, 0.4002], ["Co", "6c", 0, 0, 0.0493], ["Co", "6c", 0, 0, 0.15], ["Co", "6c", 0, 0, 0.2501], ["Co", "6c", 0, 0, 0.3494], ["Co", "6c", 0, 0, 0.45], ["Si", "3b", 0, 0, 0.5], ["Si", "6c", 0, 0, 0.1004], ["Si", "6c", 0, 0, 0.2992]], "relaxed_in": "r²SCAN", "starting_structure": "a guess, made by putting other elements into another crystal's structure, and relaxing or resizing it with learned potentials"}, "values": {"sites": {"V": {"Vzz_1e21_V_per_m2": -0.25, "asymmetry": 0.0, "Vzz_axis": "along c (towards a neighbouring Co)", "isotope": "51V", "quadrupole_coupling_size_MHz": 0.314, "highest_NQR_line_MHz": 0.067}, "Mn1": {"Vzz_1e21_V_per_m2": 0.01}, "Mn2": {"Vzz_1e21_V_per_m2": 0.4, "asymmetry": 0.0, "isotope": "55Mn", "quadrupole_coupling_size_MHz": 3.17, "highest_NQR_line_MHz": 0.95}, "Co1": {"Vzz_1e21_V_per_m2": 1.64, "asymmetry": 0.0, "isotope": "59Co", "quadrupole_coupling_size_MHz": 16.7, "highest_NQR_line_MHz": 3.57}, "Co2": {"Vzz_1e21_V_per_m2": -0.12, "asymmetry": 0.0, "isotope": "59Co", "quadrupole_coupling_size_MHz": 1.19, "highest_NQR_line_MHz": 0.255}, "Co3": {"Vzz_1e21_V_per_m2": 0.02}, "Co4": {"Vzz_1e21_V_per_m2": -1.23, "asymmetry": 0.0, "isotope": "59Co", "quadrupole_coupling_size_MHz": 12.5, "highest_NQR_line_MHz": 2.67}, "Co5": {"Vzz_1e21_V_per_m2": 0.23, "asymmetry": 0.0, "isotope": "59Co", "quadrupole_coupling_size_MHz": 2.31, "highest_NQR_line_MHz": 0.495}, "Si1": {"Vzz_1e21_V_per_m2": -0.06, "asymmetry": 0.0}, "Si2": {"Vzz_1e21_V_per_m2": 0.14, "asymmetry": 0.0}, "Si3": {"Vzz_1e21_V_per_m2": -0.11, "asymmetry": 0.0}}}, "ground_state": {"method": "r²SCAN", "program": "dft", "energy_above_hull_meV_per_atom": 0, "magnetic_order": "ferromagnetic"}, "notes_on_the_results": {"notes": ["At V, a coarser mesh of k-points changes the gradient by 19%.", "By Löwdin's projections, V's d orbitals hold 4.00 electrons, and dxy + dx²−y² − (dxz + dyz)/2 − dz² is −0.01, with z along the axis of Vzz. These counts move charge from anions to cations, so they compare only between sites with like neighbours, and to about 0.03 electron. A positive imbalance makes Vzz more positive, but uneven p orbitals, which aren't counted, often outweigh it.", "At Mn1, Mn2, Co1, Co2, Co3, Co4, Co5, Si1, Si2 and Si3, a coarser mesh of k-points may change the gradient by up to a quarter, or by 0.04 × 10²¹ V/m² where it is small.", "At Mn1 the asymmetry comes out as 0.00, and 55Mn's coupling and highest NQR line as 0.05 and 0.015 MHz. Only Vzz is given as a value, and it shows only that the gradient is near zero, since in a metal so small a one may be mostly the k-mesh's noise.", "At Co3 the asymmetry comes out as 0.00, and 59Co's coupling and highest NQR line as 0.245 and 0.052 MHz. Only Vzz is given as a value, and it shows only that the gradient is near zero, since in a metal so small a one may be mostly the k-mesh's noise."]}, "run_times": {"this_property": ["r²SCAN single point with electric field gradients, 2 runs (20 atoms, spin-polarised): 21 s (400 k-points) and 2.1 min (1,024 k-points) on 16 vCPUs.", "r²SCAN single point (20 atoms, 1,250 k-points, spin-polarised): 3.6 min on 16 vCPUs (Intel Xeon).", "Together these used 97 vCPU-minutes."]}}